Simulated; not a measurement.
{"material": "amorphous Si₂₈Te₇₂", "family": "selector and phase-change alloys", "design": {"base": "Te", "second": "Si", "second_percent": 28, "third": null, "third_percent": 0, "fourth": null, "fourth_percent": 0}, "nominal_atomic_percent": {"Si": 28.0, "Te": 72.0}, "method": "One cell of this glass, which learned potentials quenched from the melt and DFT then relaxed. One cell's values scatter about the glass's. The melts were cooled under a load, which was chosen to bring six trial glasses near their measured densities. So fast a quench leaves more disorder than a real glass has, and the composition may really crystallise or unmix. VASP then calculated the cells in r²SCAN+rVV10 at one k-point, without spin. A cell counts as relaxed if no force is over 0.15 eV/Å. A learned potential proposes how the ions follow a strain or a field, and directions in which it slides are pinned. That can leave one cell's modulus a fifth too high. The moduli are Voigt's averages, an upper bound. Neighbours are counted within 0.4 Å of the sum of their covalent radii but not across four-membered rings, and their means are over the atoms. The mean bond length averages each kind of bond's median. The formation energy is from the elements' crystals and molecules, whose runs had their own cutoff and k-meshes, with no correction. The electrons' responses are plain r²SCAN's. The spectrum is of independent electrons on a finer mesh, with the empty bands raised by HSE06's shift. Tauc's line is fitted where α is 100,000 to 400,000 per cm. The index is at 1550 nm, from that spectrum alone. The index leaves out the defects' absorption, below the Tauc gap or under 0.25 eV in r²SCAN. A nearly gapless cell's index can be a fifth from the others'.", "check_against_measurements": {"summary": "Against measurements on chalcogenide films and glasses, this method's mean error, and its root-mean-square error in a change, were: density 3% low and 4% (32 cases, and 1 with no value); Young's modulus 14% low and 20% (32 cases); index 7% high and 11% (18 cases); dielectric constant κ 4% high and 24% (8 cases, and 2 with no value); Tauc gap 22% low and 29% (27 cases). Over amorphous materials of all sorts, they were 1% high and 2% for 50 bond lengths, and 1% high and 13% for 53 coordination numbers. Between like materials the Tauc gap did no better than predicting no change. There were too few cases to judge dielectric constant κ. No formation energy or thermal conductivity was compared.", "properties": {"density": {"bar": "met", "least_change_taken_as_resolved": "10%"}, "Young's modulus": {"bar": "missed, with an error in a change of 20%, against a bar of 13% and 44% for predicting no change", "least_change_taken_as_resolved": "22%"}, "refractive index": {"bar": "missed, with an error in a change of 11%, against a bar of 3.5% and 22% for predicting no change", "least_change_taken_as_resolved": "13%"}, "mean bond length": {"bar": "missed, with an error in a change of 2.7% among films, against a bar of 2% and 22% for predicting no change", "least_change_taken_as_resolved": "4%"}, "mean coordination number": {"bar": "missed, with an error in a change of 13% (15% among films), against a bar of 10% and 69% for predicting no change", "least_change_taken_as_resolved": "17%"}}, "failed": {"Tauc gap, between like materials": "an error in a change of 29%, against a bar of 9% and 24% for predicting no change"}}, "atoms_in_the_cell": {"Si": 28, "Te": 72}, "density_g_per_cm3": 4.489, "youngs_modulus_gpa": 16.132, "mean_coordination": 2.58, "mean_bond_length_angstrom": 2.572, "formation_energy_ev_per_atom": 0.032, "refractive_index": 3.019, "tauc_gap_ev": 1.135, "bulk_modulus_gpa": 11.452, "shear_modulus_gpa": 6.375, "hse06_gap_between_levels_at_gamma_ev": 0.615, "failures": ["It gave no response to a field. Its ε∞ was very uneven or far too large, as a level in the gap can make it, and is left out."], "structure_from_the_learned_potential": {"cubic_cell_side_angstrom": 15.363, "positions_angstrom": {"Si": [[6.287, 14.674, 7.544], [8.705, 8.376, 14.537], [8.525, 4.854, 13.176], [10.633, 8.224, 2.148], [5.296, 6.534, 13.876], [4.368, 11.289, 2.044], [5.123, 1.847, 5.845], [5.317, 14.265, 0.275], [7.561, 15.358, 13.777], [13.446, 6.738, 4.08], [6.632, 3.68, 5.425], [9.553, 2.328, 4.434], [7.313, 11.47, 9.214], [2.445, 5.214, 13.676], [9.071, 8.544, 7.619], [2.011, 12.741, 14.806], [2.184, 10.303, 4.93], [14.833, 14.116, 12.84], [9.589, 2.833, 12.668], [0.893, 8.135, 10.598], [8.725, 12.119, 7.522], [11.927, 0.187, 4.349], [14.238, 14.516, 7.005], [0.199, 5.85, 13.209], [10.135, 5.739, 10.322], [10.533, 9.219, 4.222], [0.082, 2.299, 13.445], [14.075, 15.145, 10.885]], "Te": [[3.754, 4.911, 7.735], [2.002, 1.459, 7.845], [14.04, 4.196, 14.323], [4.75, 5.087, 3.746], [9.879, 14.549, 14.405], [2.285, 5.699, 5.461], [14.842, 8.017, 14.152], [8.59, 12.225, 11.381], [7.65, 11.723, 5.28], [10.333, 6.475, 13.951], [11.903, 9.873, 0.734], [1.852, 13.42, 12.383], [3.424, 6.6, 0.205], [2.734, 1.854, 5.053], [7.771, 1.399, 11.692], [10.004, 10.508, 14.124], [11.497, 7.645, 11.251], [0.999, 10.81, 7.027], [2.507, 2.712, 14.058], [6.32, 5.624, 7.1], [12.917, 9.04, 5.026], [12.779, 7.931, 8.71], [4.434, 9.358, 5.522], [1.718, 9.13, 12.756], [11.73, 5.966, 2.374], [14.552, 0.349, 14.749], [0.145, 5.725, 10.655], [10.686, 10.508, 7.818], [9.576, 0.002, 3.42], [7.698, 5.504, 10.901], [2.923, 8.408, 9.072], [11.25, 12.629, 10.507], [15.145, 11.993, 0.409], [0.387, 6.717, 2.926], [14.764, 1.592, 6.964], [3.867, 2.895, 2.435], [5.873, 13.562, 13.257], [6.557, 8.68, 13.283], [5.94, 14.948, 5.059], [13.701, 5.055, 5.962], [0.961, 9.422, 2.876], [12.026, 2.745, 4.146], [11.575, 0.037, 10.846], [6.725, 4.72, 14.889], [5.322, 1.527, 8.367], [8.206, 8.026, 1.589], [2.533, 12.378, 3.456], [4.956, 8.962, 2.873], [7.015, 8.956, 9.069], [14.915, 13.45, 9.195], [7.956, 3.923, 3.283], [5.146, 12.71, 8.785], [11.758, 14.758, 6.743], [14.865, 12.797, 5.252], [10.01, 11.684, 3.852], [15.258, 1.995, 10.896], [14.376, 9.721, 10.081], [8.745, 14.588, 8.075], [6.512, 1.103, 0.435], [2.886, 14.745, 0.757], [13.807, 14.556, 3.119], [10.061, 6.18, 7.822], [8.567, 7.976, 5.194], [8.674, 2.58, 6.757], [4.078, 5.77, 11.811], [11.332, 3.564, 10.971], [3.68, 10.858, 14.998], [13.547, 12.055, 13.467], [4.002, 10.137, 10.876], [0.137, 6.919, 6.998], [6.45, 12.684, 1.883], [10.529, 1.832, 14.808]]}}, "structure_relaxed_by_dft": {"cubic_cell_side_angstrom": 15.452, "positions_angstrom": {"Si": [[6.331, 14.76, 7.488], [8.739, 8.371, 14.633], [8.486, 4.856, 13.235], [10.704, 8.177, 2.143], [5.284, 6.57, 13.968], [4.425, 11.295, 2.073], [5.327, 1.983, 5.816], [5.334, 14.326, 0.331], [7.605, 15.396, 13.874], [13.518, 6.71, 4.081], [6.794, 3.792, 5.383], [9.719, 2.331, 4.428], [7.354, 11.565, 9.135], [2.389, 5.296, 13.667], [9.088, 8.623, 7.626], [1.963, 12.859, 15.018], [2.345, 10.185, 4.963], [14.814, 14.279, 13.044], [9.552, 2.848, 12.709], [0.723, 8.383, 10.599], [8.777, 12.169, 7.442], [12.082, 0.187, 4.564], [14.366, 14.658, 7.244], [0.186, 5.975, 13.177], [10.115, 5.79, 10.398], [10.603, 9.184, 4.219], [0.003, 2.382, 13.467], [14.044, 15.222, 11.042]], "Te": [[3.823, 5.21, 7.934], [2.325, 1.235, 7.922], [14.067, 4.328, 14.235], [4.846, 5.099, 3.744], [9.963, 14.654, 14.46], [2.299, 5.565, 5.581], [14.909, 8.172, 14.063], [8.545, 12.297, 11.36], [7.699, 11.744, 5.203], [10.329, 6.44, 14.039], [11.973, 9.681, 0.56], [1.765, 13.603, 12.614], [3.357, 6.648, 0.148], [2.84, 2.173, 5.285], [7.718, 1.388, 11.811], [9.991, 10.527, 14.258], [11.499, 7.68, 11.323], [1.436, 10.9, 7.208], [2.452, 2.781, 13.941], [6.44, 5.631, 7.219], [12.935, 8.938, 5.152], [12.702, 7.987, 8.742], [4.523, 9.015, 5.415], [1.706, 9.271, 12.741], [11.86, 5.935, 2.328], [14.552, 0.517, 14.881], [0.177, 5.909, 10.616], [10.75, 10.569, 7.836], [9.783, 15.396, 3.536], [7.667, 5.574, 10.974], [2.734, 8.841, 8.874], [11.24, 12.662, 10.716], [15.186, 12.135, 0.536], [0.377, 6.748, 2.957], [15.096, 1.557, 7.119], [4.239, 2.73, 2.569], [5.835, 13.649, 13.382], [6.546, 8.728, 13.455], [5.931, 15.133, 4.997], [13.871, 4.966, 5.912], [0.93, 9.446, 2.986], [12.229, 2.711, 4.092], [11.558, 0.024, 10.851], [6.651, 4.685, 14.924], [5.496, 1.543, 8.362], [8.264, 8.05, 1.608], [2.723, 12.356, 3.659], [4.91, 8.886, 2.699], [6.971, 9.047, 8.98], [15.004, 13.541, 9.401], [8.162, 3.888, 3.22], [5.174, 12.802, 8.672], [11.894, 15.028, 7.0], [14.79, 12.841, 5.502], [10.095, 11.661, 3.854], [15.234, 1.976, 10.947], [14.285, 9.885, 10.013], [8.82, 14.659, 7.921], [6.677, 0.996, 0.539], [2.916, 14.822, 0.898], [14.054, 14.561, 3.429], [10.064, 6.253, 7.888], [8.624, 7.972, 5.198], [8.83, 2.67, 6.735], [4.069, 5.918, 11.853], [11.264, 3.567, 10.961], [3.592, 10.931, 15.145], [13.531, 12.231, 13.71], [4.035, 10.225, 10.786], [0.194, 6.857, 7.041], [6.494, 12.688, 1.87], [10.423, 1.882, 14.9]]}}, "run_times": ["melt and quench on a learned NEP in LAMMPS, and an anneal on PET-MAD-S 1.6, 6 runs (100 atoms): 1,005 to 1,084 s each on 4 vCPUs (AMD EPYC).", "r²SCAN+rVV10 relaxation in VASP, 6 runs (100 atoms): 510 to 3,386 s each on 16 vCPUs (AMD EPYC, Intel Xeon).", "r²SCAN response to a field in VASP, 4 runs (100 atoms): 1,635 to 4,879 s each on 16 vCPUs (AMD EPYC).", "r²SCAN+rVV10 force constants in VASP, 4 runs (100 atoms): 566 to 1,253 s each on 16 vCPUs (AMD EPYC, Intel Xeon).", "r²SCAN+rVV10 elastic constants in VASP, 6 runs (100 atoms): 865 to 1,482 s each on 16 vCPUs (AMD EPYC).", "HSE06 levels in VASP, 4 runs (100 atoms): 156 to 208 s each on 16 vCPUs (AMD EPYC).", "r²SCAN optical spectrum in VASP, 4 runs (100 atoms): 378 to 2,152 s each on 16 vCPUs (AMD EPYC, Intel Xeon)."]}